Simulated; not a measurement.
{"subject": "Diffusion of one Os adatom on Pt(111)", "series": ["Adatoms on Pt(111), in which the adatom changes", "Os adatoms on metals' close-packed faces, in which the substrate's metal changes"], "substrate": "The cell has Pt₆₄ and one adatom, in 11.10 × 11.10 Å at 60°, and is 22.3 Å high. It was cut from the fcc crystal (a = 3.926 Å in r²SCAN+rVV10), with close-packed rows along x, and its lowest 32 atoms are held. The clean slab was relaxed in each semilocal method, also from one random shake, which found nothing lower by over 0.02 eV. No other reconstruction was tried, whatever the real face does.", "method": {"r²SCAN+rVV10": "Plane-wave PAW in the DFT code, with a cutoff of 570 eV (the middle of a smooth one), 3 × 3 k-points centred on Γ, Gaussian smearing of 0.15 eV extrapolated to zero, and a dipole correction. Spin is collinear, with a free moment. Each site and saddle is converged to 0.03 eV/Å on DFT's own forces, and each saddle's DFT curvature along its path is negative or nearly zero, unless a doubt says otherwise. Forces had an SCF tolerance of 1e-6 eV an atom, which is looser than the default. Each energy had the default, and the program's search for lower electronic states.", "PBEsol": "Converged in the same way at its own lattice constant (-0.2%), with a cutoff of 420 eV. Its points began at r²SCAN+rVV10's, and it had no search of its own for other sites or paths.", "RPBE": "Converged in the same way at its own lattice constant (+1.7%), with a cutoff of 420 eV. Its points began at r²SCAN+rVV10's, and it had no search of its own for other sites or paths.", "search": "The learned potential PET-MAD-S v1.6.0 and then PET-OMat-S v1.0.0, corrected to this case's 17 r²SCAN+rVV10 points, proposed the structures. From 6 unlike places it found 2 sites and traced 2 paths between sites, and 4 exchanges with one surface atom, of which DFT followed the lowest if it came within about 0.6 eV of the hops. Every energy here is DFT's, but which sites a saddle joins, and the stability of each point in other directions, rest on that corrected potential. An exchange that DFT didn't follow can still end far below the adatom's lowest site.", "left_out": "The energies have no zero-point or thermal part, and no spin–orbit coupling. The cell is neutral, and the surface has no defects but those named."}, "known_errors": ["Against 87 measured barriers on flat faces, mostly of metals, r²SCAN+rVV10's median error is 26% (0.08 eV), more often too high than too low, which misses our mark of 20%. Between cases that share an adatom or a substrate and differ by over 0.1 eV, it has the right order in 169 of 186 pairs, with a mean error of 47% of the mean difference. The measurements have errors too, and those of different laboratories sometimes differ severalfold. On the 67 that all three have, the median errors are 25% in r²SCAN+rVV10, 26% in PBEsol and 19% in RPBE.", "Against 26 measured adsorption energies of metal atoms, nearly all on metals, r²SCAN+rVV10's median error is 26% (0.53 eV; always guessing the measured median gives 15%), and it binds too strongly in 21. That misses our mark of 10%.", "A harder search from other starts, begun on another potential, was made for 24 random cases of this sort. It changed none of 31 barriers by over 0.03 eV, and 2 more had a value in only one of the searches. Rearranged structures are only met by chance, and it met one over 0.1 eV below the usual search's lowest in 1 of those cases. In one its lowest site was 1.6 eV (20%) higher.", "In 15 random cases on flat metals, two more layers with a finer k-mesh and more vacuum changed barriers by a mean of 0.01 eV (2% of their mean size) and at most 0.03 eV, and adsorption energies by a mean of 0.04 eV (1% or less of their mean size) and at most 0.14 eV. In 1 case the larger cell gave no barrier. In one more the two cells' lowest sites were unlike structures, 2.8 eV apart.", "In 11 random cases on flat metals, a wider cell changed barriers by a mean of 0.01 eV (3% of their mean size) and at most 0.07 eV, and adsorption energies by a mean of 0.04 eV (1% of their mean size) and at most 0.11 eV. In one more the two cells' lowest sites were unlike structures, 1.1 eV apart."], "meanings": "An adsorption energy is from the clean slab and the free atom, and is negative where the atom binds. A barrier for hopping is the highest saddle on the lowest route that was found from the adatom's lowest site to a copy of it, less that site's energy. A structure counts as rearranged, and not as a site, if an atom of the slab has left its place, or if the adatom lies over 2 Å below where it would touch the slab from above (by covalent radii).", "doubts": ["Some of these results are doubtful; see the notes after them."], "energies_eV": {"barrier for hopping, in the easiest direction": {"r²SCAN+rVV10": 0.359, "PBEsol": 0.387, "RPBE": 0.361}, "adsorption energy": {"r²SCAN+rVV10": -5.53, "PBEsol": -5.976, "RPBE": -4.72}}, "agreement_between_methods": ["The barrier for hopping spans 0.028 eV among these 3 methods, or 8% of their mean size.", "The adsorption energy spans 1.256 eV among these 3 methods, or 23% of their mean size.", "They agree on the sign of each energy that more than one of them gives."], "rates_per_second": {"about": "At 25, 100, 250 and 400 °C, for crossing one copy of that saddle from the site that its barrier counts from, by transition-state theory with no tunnelling or recrossing. Every method takes r²SCAN+rVV10's prefactors, which treat the adatom alone, on a held slab, as a quantum harmonic oscillator. The prefactors haven't been checked against measurements, and an error of 0.1 eV in a barrier changes a rate 49-fold at 25 °C and 5.6-fold at 400 °C.", "hopping, in the easiest direction": {"prefactor": "3.1e12, 3.1e12, 3.1e12, 3.1e12 (from vibrations of 3.5, 3.5 and 4.3 THz at the site, and 3.8 and 4.4 THz across the saddle)", "r²SCAN+rVV10": "2.6e6, 4.3e7, 1.1e9, 6.3e9", "PBEsol": "8.8e5, 1.8e7, 5.7e8, 3.9e9", "RPBE": "2.4e6, 4.1e7, 1.0e9, 6.0e9", "fastest_over_slowest": "3, 2.4, 1.9, 1.6"}}, "routes_in_r²SCAN+rVV10": {"barrier for hopping, in the easiest direction": "Routes of this height span the whole plane. On the corrected potential one of them has 2 moves, of 1.6 and 1.6 Å, and advances by (-1.4, -2.4) Å."}, "sites_and_saddles_in_r²SCAN+rVV10": {"lowest site": {"place": "an fcc hollow (above no atom of the second layer)", "nearest_neighbours_A": "3 Pt at 2.41", "height_over_the_clean_slab's_outermost_atom_A": 1.65, "most_displaced_atom_of_the_slab": "Pt, by 0.24 Å", "adatom's_Bader_charge_e": 0.4, "adatom's_Hirshfeld_moment_muB": 2.38, "cell's_moment_muB": 6.25, "change_in_the_work_function_eV": -0.56, "atoms_around_the_adatom_A": "Os 0.00 0.00 0.00; Pt 0.00 1.83 -1.57; Pt -1.58 -0.91 -1.57; Pt 1.58 -0.91 -1.57; Pt 0.00 -3.21 -1.65; Pt -2.78 1.61 -1.65; Pt 2.78 1.61 -1.65; Pt 1.37 0.79 -3.87; Pt 0.00 -1.58 -3.87; Pt -1.37 0.79 -3.87"}, "saddle of the hop": {"energy_over_the_lowest_site_eV": 0.359, "place": "a bridge", "nearest_neighbours_A": "2 Pt at 2.40, 1 Pt at 2.68", "height_over_the_clean_slab's_outermost_atom_A": 1.71, "most_displaced_atom_of_the_slab": "Pt, by 0.25 Å", "adatom's_Bader_charge_e": 0.41, "adatom's_Hirshfeld_moment_muB": 2.8, "cell's_moment_muB": 5.59, "change_in_the_work_function_eV": -0.56, "adatom's_rough_share_of_the_motion_along_the_path": 0.82, "atoms_around_the_adatom_A": "Os 0.00 0.00 0.00; Pt 0.67 -1.50 -1.74; Pt -0.97 1.33 -1.74; Pt 1.90 1.10 -1.54; Pt -2.16 -1.25 -1.58; Pt 0.54 0.31 -3.93; Pt 3.39 -1.30 -1.71; Pt 0.56 3.59 -1.71"}, "other site 1": {"energy_over_the_lowest_site_eV": 0.245, "place": "an hcp hollow (above an atom of the second layer)", "nearest_neighbours_A": "3 Pt at 2.45", "height_over_the_clean_slab's_outermost_atom_A": 1.77, "most_displaced_atom_of_the_slab": "Pt, by 0.17 Å", "adatom's_Bader_charge_e": 0.41, "adatom's_Hirshfeld_moment_muB": 2.93, "cell's_moment_muB": 6.71, "change_in_the_work_function_eV": -0.58, "atoms_around_the_adatom_A": "Os 0.00 0.00 0.00; Pt 1.52 0.88 -1.71; Pt -1.52 0.88 -1.71; Pt 0.00 -1.76 -1.71; Pt 0.00 3.23 -1.76; Pt 2.80 -1.62 -1.76; Pt -2.80 -1.62 -1.76; Pt 0.00 0.00 -3.98"}}, "clean_surface": {"work_function_eV": {"r²SCAN+rVV10": 5.83, "PBEsol": 5.81, "RPBE": 5.55}, "top_layer's_d_band_centre_from_the_Fermi_level_eV": {"r²SCAN+rVV10": {"Pt": -2.36}}}, "free_atom": {"moment_muB": {"r²SCAN+rVV10": 4.0, "PBEsol": 4.0, "RPBE": 4.0}}, "notes_on_the_results": {"doubts": ["For the clean slab, the program warned in r²SCAN+rVV10 that it couldn't rule out a lower magnetic state."]}, "run_times": ["r²SCAN+rVV10 relaxation of a bulk metal in the DFT code (1 atoms): 10 s on 8 vCPUs (AMD EPYC).", "r²SCAN+rVV10 relaxation of a clean slab (64 atoms): 1,161 s on 16 vCPUs (AMD EPYC).", "search for sites and paths on the learned potential PET-MAD-S v1.6.0 (65 atoms): 235 s on 8 vCPUs (AMD EPYC).", "r²SCAN+rVV10 single points that steer the search in the DFT code, 5 runs (65 atoms): 20 to 31 s each on one H100.", "search for sites and paths on the learned potential PET-OMat-S v1.0.0, corrected to the DFT points so far, 3 runs (65 atoms): 70 to 158 s each on 8 vCPUs (AMD EPYC, Intel Xeon).", "r²SCAN+rVV10 points that settle a minimum, and its search for lower states, in the DFT code, 2 runs (65 atoms): 60 to 73 s each on one H100.", "r²SCAN+rVV10 points that settle a saddle, and its search for lower states, in the DFT code (65 atoms): 83 s on one H100.", "r²SCAN+rVV10 single point of a clean slab, with the search for lower states, in the DFT code (64 atoms): 1,027 s on 16 vCPUs (AMD EPYC).", "r²SCAN+rVV10 states of a free atom in the DFT code (1 atoms): 363 s on 8 vCPUs (AMD EPYC).", "r²SCAN+rVV10 single points for the adatom's vibrations in the DFT code, 2 runs (65 atoms): 47 to 60 s each on one H100.", "PBEsol relaxation of a bulk metal in the DFT code (1 atoms): 7 s on 8 vCPUs (AMD EPYC).", "PBEsol relaxation of a clean slab, 2 runs (64 atoms): 21 to 217 s each on 16 vCPUs (AMD EPYC).", "PBEsol single point of a clean slab, with the search for lower states, in the DFT code (64 atoms): 193 s on 16 vCPUs (AMD EPYC).", "PBEsol states of a free atom in the DFT code (1 atoms): 23 s on 8 vCPUs (AMD EPYC).", "PBEsol points that settle a minimum, and its search for lower states, in the DFT code, 2 runs (65 atoms): 31 to 48 s each on one H100.", "PBEsol points that settle a saddle, and its search for lower states, in the DFT code (65 atoms): 37 s on one H100.", "RPBE relaxation of a bulk metal in the DFT code (1 atoms): 8 s on 8 vCPUs (AMD EPYC).", "RPBE relaxation of a clean slab, 2 runs (64 atoms): 15 to 217 s each on 16 vCPUs (AMD EPYC).", "RPBE single point of a clean slab, with the search for lower states, in the DFT code (64 atoms): 237 s on 16 vCPUs (AMD EPYC).", "RPBE states of a free atom in the DFT code (1 atoms): 55 s on 8 vCPUs (AMD EPYC).", "RPBE points that settle a minimum, and its search for lower states, in the DFT code, 2 runs (65 atoms): 40 to 49 s each on one H100.", "RPBE points that settle a saddle, and its search for lower states, in the DFT code (65 atoms): 37 s on one H100."]}